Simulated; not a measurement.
{"formula": "C32H40Cl4N2Pd", "space_group": "P-1", "property": "refractive index and optical absorption", "method": {"name": "r²SCAN+rVV10 by independent particles, moved to HSE06's gap, without excitons, local fields, phonons or spin–orbit coupling", "program": "dft", "known_error": "In our tests on three crystals of molecules or rare-gas atoms the refractive index was 6 to 9% too high, partly because their relaxed cells are denser than the measured ones."}, "notes": ["If this gap lies between the filled and the empty d levels of Pd, excitations within that shell can absorb light far below it.", "The onsets rest on HSE06's gap, which is too narrow in such crystals, and leave out excitons, which lower a real edge and so take back much of that error, or reverse it. In our two tests, that gap lay 0.3 and 0.4 eV above the measured edge of absorption.", "Coordinates of k are in the reciprocal axes of the conventional cell.", "The remaining notes are on the crystal's structure and ground state.", "In a crystal of molecules, the gap in r²SCAN+rVV10 was typically 35 to 45% narrower than by G₀W₀ in our tests."], "caution": "Some of these results are doubtful; see the notes after them.", "structure": {"cell": {"a": 8.571, "b": 9.723, "c": 11.038, "alpha": 64.19, "beta": 82.35, "gamma": 65.24}, "sites": [["N", "2i", 0.2993, 0.3351, 0.9168], ["H", "2i", 0.0359, 0.878, 0.6322], ["H", "2i", 0.0464, 0.39, 0.9787], ["H", "2i", 0.064, 0.5118, 0.8051], ["H", "2i", 0.0772, 0.125, 0.1498], ["H", "2i", 0.0982, 0.2982, 0.8624], ["H", "2i", 0.0977, 0.5795, 0.3847], ["H", "2i", 0.1187, 0.1622, 0.5163], ["H", "2i", 0.177, 0.8168, 0.3136], ["H", "2i", 0.1961, 0.3447, 0.613], ["H", "2i", 0.2579, 0.4776, 0.0265], ["H", "2i", 0.2722, 0.583, 0.8506], ["H", "2i", 0.3377, 0.0841, 0.0168], ["H", "2i", 0.3693, 0.8174, 0.4625], ["H", "2i", 0.3867, 0.2057, 0.4448], ["H", "2i", 0.388, 0.1967, 0.8013], ["H", "2i", 0.4628, 0.4252, 0.955], ["H", "2i", 0.481, 0.5765, 0.6847], ["H", "2i", 0.4651, 0.7282, 0.1743], ["H", "2i", 0.5028, 0.206, 0.2265], ["H", "2i", 0.5071, 0.1304, 0.0464], ["Pd", "1a", 0, 0, 0], ["C", "2i", 0.0802, 0.1438, 0.3361], ["C", "2i", 0.113, 0.3881, 0.8883], ["C", "2i", 0.1439, 0.1461, 0.2129], ["C", "2i", 0.167, 0.1662, 0.4194], ["C", "2i", 0.1764, 0.5807, 0.453], ["C", "2i", 0.2232, 0.7145, 0.4121], ["C", "2i", 0.2323, 0.4496, 0.5797], ["C", "2i", 0.2949, 0.1715, 0.1714], ["C", "2i", 0.3181, 0.1902, 0.3792], ["C", "2i", 0.3305, 0.7142, 0.4962], ["C", "2i", 0.3251, 0.4647, 0.9389], ["C", "2i", 0.3387, 0.4493, 0.6654], ["C", "2i", 0.3679, 0.168, 0.0411], ["C", "2i", 0.3823, 0.1922, 0.2563], ["C", "2i", 0.3904, 0.581, 0.6217], ["C", "2i", 0.4017, 0.3042, 0.7996], ["Cl", "2i", 0.1639, 0.0461, 0.8124], ["Cl", "2i", 0.2054, 0.7282, 0.0945]], "relaxed_in": "r²SCAN+rVV10", "starting_structure": "a measured one from the Crystallography Open Database"}, "values": {"refractive_index_at_long_wavelengths": 1.74, "electronic_permittivity": 3.04, "refractive_index_at_589_nm": 1.78, "refractive_index_at_589_nm_by_polarisation": {"at 44° from b": 1.7, "at 20° from a": 1.8, "nearly perpendicular to the ab plane": 1.84}, "birefringence_at_long_wavelengths": 0.135, "birefringence_at_589_nm": 0.148, "abbe_number": 29, "onset_of_direct_absorption_at_1_per_μm_eV": 4.53, "onset_above_band_gap_eV": 0.98, "onset_of_direct_absorption_at_10_per_μm_eV": 4.57, "direct_absorption_at_589_nm_per_μm": 0, "efficiency_of_an_ideal_solar_cell_0.5_μm_thick_by_direct_absorption_percent": 0.0}, "ground_state": {"method": "r²SCAN+rVV10", "program": "dft", "energy_above_hull_meV_per_atom": 140, "magnetic_order": "none"}, "notes_on_the_results": {"notes": ["Every transition is moved up by 1.32 eV, which makes the least direct gap 3.56 eV, as in HSE06. That is also its band gap, to within 0.02 eV.", "The transition across r²SCAN+rVV10's least direct gap, at the zone-boundary point k = (0.5, 0.5, 0), is forbidden or nearly so: its Kane energy 2|p|²/m is under 0.01 eV. The first transition at that point whose mean Kane energy is 1 eV or more lies 2.36 eV higher.", "Direct absorption that is under 1 per μm, but can still matter in a thick piece, begins at the least direct gap of 3.56 eV.", "Some polarisation reaches 1 per μm at 4.49 eV, and at 4.89 eV all of them do, a spread of 0.40 eV. The first polarisation lies at 33° from a and the last at 35° from b, 75° apart.", "Up to 11 eV, the mean ε₂, smoothed by 0.1 eV, has peaks of 0.69 at 4.9 eV and 5.7 at 6.6 eV.", "Spin–orbit coupling, which is left out, narrows the band gap by 0.06 eV, and may move the onsets by as much."]}, "run_times": {"this_property": ["HSE06 single point with band energies (79 atoms, 12 k-points, bands at 6 k-points): 80 s on 32 vCPUs (Intel Xeon).", "r²SCAN+rVV10 single point with independent-particle optics (79 atoms, 36 k-points, 302 bands, k·p interpolation between the k-points): 74 s on 16 vCPUs (AMD EPYC).", "r²SCAN+rVV10 single point with independent-particle optics (79 atoms, 36 k-points, 1 k-point for the optics, 106 empty bands): 59 s on 16 vCPUs (Intel Xeon).", "Together these used 78 vCPU-minutes."]}}